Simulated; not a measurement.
{"formula": "La4RuSe3", "space_group": "P2/c", "property": "Bader charges", "method": {"name": "r²SCAN+rVV10, with Bader's analysis of the density", "program": "our DFT code", "known_error": "In our tests on over 100 crystals, our DFT code's and VASP's mean charges of an element differed by 0.01 e in the median, and by about 0.3 e at most, in perchlorates, where our DFT code's match a calculation with all the electrons."}, "notes": ["Sites are numbered by element in the order of the structure's list, and are given only where an element's atoms differ by 0.05 e or more.", "A Bader charge is not an oxidation state: in a salt it's usually smaller, and in an alloy it also counts how the atoms share the space.", "Our own script averages the atoms' charges, and gives any maximum of the density on a bond between two like atoms of a non-metal or metalloid to those atoms.", "Electrons between the atoms, as in an electride, count as an atom's unless the density has a maximum there."], "values": {"mean_charges_e": {"La": 1.52, "Ru": -1.92, "Se": -1.38}, "charges_of_unlike_sites_e": {"La1": 1.49, "La2": 1.54}, "mean_basin_volumes_Å3": {"La": 23.3, "Ru": 32.4, "Se": 33.8}}, "structure": {"cell": {"a": 7.64, "b": 8.595, "c": 7.371, "beta": 110.23}, "sites": [["La", "4g", 0.2287, 0.1135, -0.0038], ["La", "4g", 0.2334, 0.3522, 0.4762], ["Ru", "2e", 0, 0.1337, 0.25], ["Se", "2e", 0, 0.6204, 0.25], ["Se", "2f", 0.5, 0.3812, 0.25], ["Se", "2f", 0.5, 0.8743, 0.25]], "relaxed_in": "r²SCAN+rVV10", "starting_structure": "a calculated one from the Alexandria database"}, "ground_state": {"method": "r²SCAN+rVV10", "program": "our DFT code", "energy_above_hull_meV_per_atom": 18, "magnetic_order": "none"}, "run_times": {"this_property": ["Our DFT code, r²SCAN+rVV10 single point with Bader charges (16 atoms, 192 k-points): 39 s on 16 vCPUs (AMD EPYC)."]}}